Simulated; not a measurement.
{"what": "One He atom of 8 eV hits bare W(100), along the normal, as an ion from a plasma would", "aimed_at": "point 13 of an evenly scattered sequence", "series": "Other records change one of the energy, the projectile, the angle, the aim and the surface.", "method": "Born–Oppenheimer dynamics on r²SCAN forces from plane-wave PAW DFT in VASP, at a cutoff of 400 eV, with the PAW files W_sv_GW and He_GW, one k-point off Γ, Gaussian smearing of 0.2 eV and no dipole correction. Our script moved the atoms by velocity Verlet, with a varying time step. The slab was relaxed in r²SCAN, to forces of 0.04 eV/Å, and starts at rest, with no thermal or zero-point motion. The He arrives as a neutral atom with 8 eV far from the surface, and stands for an ion that has been neutralised on its way in. The atoms at the slab's back are on weak springs, with friction and a mass of at least 16 daltons, so that they take up the shock as a deep solid would. Atoms over 3.6 Å to the side of the first contact have a weaker friction, which takes up what would have spread sideways, unless the projectile has touched them or they're off their sites. Spin-polarised states are tried as atoms come loose, but only for H and for those with two or more unpaired electrons when free, and not always for fast ones, which can be taken out from 1 Å beyond a bond's length. If a trial's state is lower, and the atom or group that gains the moment is loose, that gets the difference back as motion, having been pulled back by too high a state. Otherwise the difference is lost. Whatever comes clear of the slab is taken out of the cell, and its energy is corrected for the rest of its way by calculating it and the slab apart. The run ends 60 fs after the last atom had 1 eV or was on its way out, or at a limit of time or steps. It goes on for up to 510 fs after the hardest collision while a halogen, or a projectile heavier than He, is driven in and most of the energy is potential, since it may then rebound. If a bond has changed, an atom other than H is over 2 Å from its place, or the slab has gained or lost an atom, it's then relaxed with its back held, which is a sudden quench.", "surface": "The slab was cut from the bulk crystal, with 7 atomic layers. The lowest 2 are held at the bulk's places. The cell is narrower than the usual one, in which the electrons converged too slowly. That should matter little, since He of this energy hardly moves W. For this impact it was thickened by 1.6 Å of its crystal. The cell is W₆₄, over 80 Å², and 11.1 Å thick. Here only 8 atoms count as its back, and the rest are free. In r²SCAN its top layer relaxed into the c(2×2) zigzag, with its atoms 0.28 Å to either side of their ideal places.", "known_errors": "This is one trajectory, and no yield or mean. The first collision changes smoothly with the aim and the energy, but what leaves and what damage stays can change wholly with a shift of a few tenths of an Å, as a real surface's vibrations would bring. The surface is undamaged, where one under a plasma is soon disordered. The electrons stay in their ground state, so an ion's neutralisation energy and any heating of the electrons are left out. Along the part of its path that lies no more than 1 Å outside the slab, Lindhard and Scharff's formula puts the projectile's loss to them at 0.4 eV (5% of its energy), which is only a rough guide for so slow an atom. The usual cells' sizes and frictions were tested with the learned potential NEP89 and a ZBL repulsion, on 780 impacts of Ar at 25 to 75 eV on 13 surfaces, against cells of about 800 to 1,500 atoms, which for the amorphous ones were wider but no deeper. The projectile's fate was the same in 97%, and the energy that it kept differed by a mean 0.4% of the impact's. Where either cell lost an atom off its top, both lost as many in about 70%. The counts of broken bonds differed by 28% of their mean. In r²SCAN this method passed our check against measured scattering and trapping of noble gases on Pt and W, which doesn't test damage or sputtering. For Xe of 4 to 14 eV on Pt(111), the 89 of 96 trajectories that left at the measured angles lost a mean 47% of their energy, against 53% measured at 800 K (Rettner, Barker and Bethune, Phys. Rev. Lett. 67, 2183 (1991), read off a later replot). Their mean error was 11% of the loss, and 34% of its larger changes, of which 94% had the right sign. That met the mark that we had set beforehand. Of He atoms of 8, 15 and 25 eV on W(100), in a narrower cell of 64 atoms with the c(2×2) reconstruction, 0 of 32, 4 of 32, 9 of 32 weren't reflected, which a thin slab and a short run overstate, against 1%, 6%, 20% measured (van Gorkum and Kornelsen, Radiat. Eff. 52, 25 (1980)). That met the mark that we had set beforehand.", "doubts": ["Some of these results are doubtful; see the notes after them."], "depths": "Depths count down from the host's top, which is the highest atom of its own elements in the slab at rest, outside any loose molecule, and are negative above that. Bonds are judged by distance.", "first_atoms_near_the_line_of_flight_in_r²SCAN": [{"atom": "W", "depth_Å": 0.0, "off_the_line_by_Å": 1.41, "bonded_to": "9 W", "its_shortest_bond_Å": 2.49, "Bader_charge_e": -0.11}, {"atom": "W", "depth_Å": 0.0, "off_the_line_by_Å": 1.74, "bonded_to": "9 W", "its_shortest_bond_Å": 2.49, "Bader_charge_e": -0.11}, {"atom": "W", "depth_Å": 1.5, "off_the_line_by_Å": 0.98, "bonded_to": "13 W", "its_shortest_bond_Å": 2.49, "Bader_charge_e": 0.07}, {"atom": "W", "depth_Å": 3.1, "off_the_line_by_Å": 1.46, "bonded_to": "14 W", "its_shortest_bond_Å": 2.71, "Bader_charge_e": 0.02}], "outcome_in_r²SCAN": "The He is reflected, and keeps 7.50 eV (93.7% of its energy). Nothing else leaves within 115 fs. No bond is left broken or new.", "the_trajectory_in_r²SCAN": {"fs": 115, "steps": 80, "the_projectile's_greatest_depth_Å": 0.12, "its_closest_approaches_Å": {"W": 1.43}, "what_came_clear": [{"what": "He", "through": "the top", "clear_after_fs": 51, "kinetic_energy_far_away_eV": 7.5, "degrees_from_the_normal": 29, "turned_by_degrees": 151, "cost_of_the_rest_of_its_way_when_taken_out_eV": -0.01}], "greatest_kinetic_energy_of_one_of_the_slab's_atoms_eV": {"W": {"in_the_trajectory": 0.3, "from_a_head-on_collision_of_two_free_atoms": 0.67}}, "where_the_energy_is_at_the_end_eV": {"the_motion_of_all_that_left": 7.5, "the_motion_of_all_that_stayed": 0.34, "potential_energy": 0.3, "taken_up_by_friction": 0.03, "lost_by_the_total's_error": -0.16}, "some_steps": {"columns": ["fs", "the projectile's depth, Å", "its kinetic energy, eV", "its nearest atom, Å", "the slab's kinetic energy, eV", "the potential energy, eV"], "rows": [[0.7, -3.22, 7.95, "W 3.52", 0.0, 0.05], [4.0, -2.57, 8.01, "W 2.93", 0.0, 0.19], [7.3, -1.92, 7.66, "W 2.38", 0.0, 0.55], [10.8, -1.27, 6.76, "W 1.90", 0.0, 1.45], [14.6, -0.64, 4.37, "W 1.56", 0.01, 3.85], [19.7, -0.07, 2.66, "W 1.68", 0.09, 5.46], [24.2, 0.12, 1.17, "W 1.43", 0.27, 6.82], [27.3, -0.07, 2.91, "W 1.59", 0.45, 4.86], [36.1, -1.18, 6.39, "W 2.34", 0.55, 1.28], [39.7, -1.75, 7.07, "W 2.53", 0.51, 0.64], [43.2, -2.32, 7.35, "W 2.86", 0.47, 0.39], [50.0, -3.46, 7.49, "W 3.79", 0.36, 0.34], [90.6, null, null, null, 0.22, 0.44]]}}, "the_hardest_collision": {"about": "The step with the greatest force on the projectile, before anything had left. Its potential energy counts from the slab at rest and the projectile far away, and is a single point in each method on r²SCAN's structures. ", "fs": 24.2, "depth_Å": 0.12, "nearest_atom": "W", "distance_Å": 1.43, "r²SCAN_force_eV_per_Å": 13.2, "the_projectile's_kinetic_energy_eV": 1.17, "potential_energy_eV": {"r²SCAN": 6.83, "r²SCAN+rVV10": 6.76, "PBEsol": 6.43, "RPBE": 7.24}, "the_methods'_spread": "0.81 eV, which is 10% of the impact's energy"}, "starting_structure": {"about": "36 atoms at and beneath the first contact, relaxed in r²SCAN. All places are in Cartesian Å, with x and y from the aim, and z from the host's top. The line of flight crosses x = y = 0 at z = 2.00.", "cell": [[0.0, 8.942, 0.0], [-8.942, -4.471, 0.0], [0.0, 0.0, 25.1]], "atoms": ["W 1.40 0.17 0.00", "W -0.86 -1.51 0.00", "W -3.07 0.17 0.00", "W -0.86 2.96 0.00", "W 3.61 -1.51 0.00", "W 1.40 -4.30 0.00", "W 3.61 2.96 0.00", "W -3.07 -4.31 0.00", "W -0.85 0.48 -1.50", "W 1.39 -1.83 -1.50", "W 1.39 2.64 -1.50", "W -3.08 -1.83 -1.50", "W 3.62 0.49 -1.50", "W -3.08 2.64 -1.50", "W -0.85 -3.99 -1.50", "W -5.32 0.49 -1.50", "W 1.39 0.43 -3.10", "W -0.84 -1.77 -3.10", "W -0.84 2.70 -3.10", "W -3.08 0.43 -3.10", "W 3.63 -1.77 -3.10", "W 1.40 -4.04 -3.10", "W 3.63 2.70 -3.10", "W -3.08 -4.04 -3.10", "W -0.84 0.45 -4.66", "W 1.40 -1.79 -4.66", "W 1.40 2.68 -4.66", "W -3.07 -1.79 -4.66", "W 3.63 0.45 -4.66", "W -3.07 2.68 -4.66", "W -0.84 -4.02 -4.66", "W -5.31 0.45 -4.66", "W 1.40 0.45 -6.27", "W -0.83 -1.78 -6.27", "W -0.83 2.69 -6.27", "W -3.07 0.45 -6.27"]}, "notes_on_the_results": {"doubts": ["The total energy rose by up to 0.26 eV (3% of the impact's energy).", "The total energy's final error, of 0.16 eV (2% of the impact's energy), is over a tenth of the little that the projectile lost."]}, "run_times": ["r²SCAN relaxation in VASP, 3 runs (64 atoms): 2,251 to 3,655 s each on 32 vCPUs (AMD EPYC).", "single points of a free atom or molecule in VASP, in several spin states (r²SCAN) (1 atoms): 33 s on 16 vCPUs (AMD EPYC).", "a leg of a r²SCAN trajectory in VASP (65 atoms): 8,243 s on 32 vCPUs (AMD EPYC).", "single points in VASP (r²SCAN, r²SCAN+rVV10, PBEsol, RPBE), 2 runs (64 to 65 atoms): 656 to 1,292 s each on 32 vCPUs (AMD EPYC, Intel Xeon).", "single points of a free atom or molecule in VASP, in several spin states (r²SCAN, r²SCAN+rVV10, PBEsol, RPBE) (1 atoms): 79 s on 16 vCPUs (AMD EPYC).", "r²SCAN single point in VASP, with Bader's charges by critic2 (64 atoms): 726 s on 32 vCPUs (Intel Xeon)."]}